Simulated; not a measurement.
{"material": "amorphous B₈₀H₁₀O₅Si₅ at 2.341 g/cm³", "family": "covalent amorphous films", "design": {"base": "B", "second": "H", "second_percent": 10, "third": "Si", "third_percent": 5, "fourth": "O", "fourth_percent": 5, "packing": 99}, "nominal_atomic_percent": {"B": 80.0, "H": 10.0, "O": 5.0, "Si": 5.0}, "method": "One cell of this glass, which learned potentials quenched from the melt and DFT then relaxed. One cell's values scatter about the glass's. Springs hindered gas molecules from forming while it was hot, and O from bonding to C or H. The density is an input. So fast a quench leaves far more dangling bonds than a real film has, and the composition may really crystallise or unmix. VASP then calculated the cells in r²SCAN+rVV10 at one k-point, without spin. A cell counts as relaxed if no force is over 0.15 eV/Å. A learned potential proposes how the ions follow a strain or a field, and directions in which it slides are pinned. That can leave one cell's modulus a fifth too high. The moduli are Voigt's averages, an upper bound. Neighbours are counted within 0.4 Å of the sum of their covalent radii but not across four-membered rings, and their means are over the atoms other than hydrogen. The mean bond length averages each kind of bond's median, and leaves out bonds to hydrogen. The formation energy is from the elements' crystals and molecules, whose runs had their own cutoff and k-meshes, with no correction. The electrons' responses are plain r²SCAN's. The spectrum is of independent electrons on a finer mesh, with the empty bands raised by HSE06's shift. The index is at 633 nm, from ε∞ in a finite field, with that spectrum's dispersion. A defect's absorption can pull a cell's index below √ε∞.", "check_against_measurements": {"summary": "Against measurements on deposited films, at their measured densities, this method's mean error, and its root-mean-square error in a change, were: Young's modulus 15% high and 31% (9 cases, and 4 with no value); index 31% high and 76% (10 cases, and 7 with no value); dielectric constant κ 4% low and 23% (13 cases, and 1 with no value). Over amorphous materials of all sorts, they were 1% high and 2% for 50 bond lengths, and 1% high and 13% for 53 coordination numbers. The index did no better than predicting no change. No formation energy or thermal conductivity was compared.", "properties": {"Young's modulus": {"bar": "missed, with an error in a change of 31%, against a bar of 22% and 143% for predicting no change", "least_change_taken_as_resolved": "37%"}, "dielectric constant κ": {"bar": "missed, with an error in a change of 23%, against a bar of 15% and 40% for predicting no change", "least_change_taken_as_resolved": "27%"}, "mean bond length": {"bar": "missed, with an error in a change of 2.7% among films, against a bar of 2% and 22% for predicting no change", "least_change_taken_as_resolved": "4%"}, "mean coordination number": {"bar": "missed, with an error in a change of 13% (15% among films), against a bar of 10% and 69% for predicting no change", "least_change_taken_as_resolved": "17%"}}, "failed": {"refractive index": "an error in a change of 76%, against a bar of 3.5% and 18% for predicting no change"}}, "atoms_in_the_cell": {"B": 85, "H": 11, "O": 5, "Si": 5}, "density_g_per_cm3": 2.341, "youngs_modulus_gpa": 310.542, "mean_coordination": 5.821, "mean_bond_length_angstrom": 1.783, "formation_energy_ev_per_atom": 0.025, "pressure_gpa": 5.778, "bulk_modulus_gpa": 168.771, "shear_modulus_gpa": 130.116, "failures": [], "structure_from_the_learned_potential": {"cubic_cell_side_angstrom": 9.345, "positions_angstrom": {"B": [[2.408, 1.916, 8.698], [2.747, 0.157, 8.45], [9.001, 0.281, 2.635], [1.053, 5.634, 4.72], [6.389, 8.495, 4.39], [7.862, 4.588, 3.921], [4.756, 3.463, 4.552], [8.987, 4.899, 5.185], [1.085, 0.755, 4.564], [7.063, 3.695, 6.433], [2.237, 3.058, 3.11], [6.515, 4.098, 1.392], [3.189, 3.351, 7.984], [8.397, 6.661, 1.794], [5.342, 0.755, 1.965], [3.204, 8.036, 4.726], [8.22, 7.233, 6.619], [3.7, 4.942, 4.957], [3.482, 4.203, 3.43], [2.432, 1.211, 5.643], [9.131, 1.926, 4.737], [1.156, 2.105, 0.563], [5.39, 7.089, 1.81], [4.784, 1.702, 4.427], [7.88, 8.324, 2.194], [7.325, 5.248, 2.538], [6.263, 8.511, 2.554], [8.018, 3.598, 2.193], [3.762, 0.343, 4.871], [9.033, 8.057, 3.53], [2.156, 5.772, 7.568], [8.854, 4.911, 9.315], [1.722, 3.493, 1.541], [2.875, 4.771, 1.071], [6.151, 0.753, 3.582], [0.723, 2.101, 8.098], [2.774, 7.245, 3.294], [8.43, 0.213, 1.055], [3.437, 3.313, 0.318], [5.563, 0.431, 5.232], [0.675, 7.053, 7.437], [2.293, 5.124, 5.91], [8.664, 6.101, 7.98], [3.596, 7.735, 1.682], [0.111, 8.798, 9.251], [1.002, 5.218, 1.052], [3.564, 4.936, 8.792], [8.79, 3.78, 6.438], [2.862, 9.002, 3.248], [9.291, 0.604, 7.695], [1.732, 0.905, 7.312], [8.011, 5.286, 6.619], [2.328, 6.069, 0.038], [2.494, 0.786, 0.705], [6.409, 5.293, 5.943], [3.698, 0.201, 1.721], [1.44, 9.18, 5.949], [6.346, 3.964, 4.843], [0.876, 0.38, 1.327], [1.537, 6.681, 6.047], [3.975, 1.0, 3.146], [1.798, 8.603, 0.24], [6.463, 5.885, 1.217], [0.061, 3.684, 1.173], [1.498, 2.418, 4.512], [8.136, 7.945, 0.466], [8.063, 3.265, 4.991], [0.843, 5.648, 8.545], [1.176, 8.64, 7.974], [7.974, 7.922, 4.891], [4.866, 8.04, 5.248], [1.091, 6.851, 3.282], [4.003, 2.666, 3.146], [7.798, 6.196, 5.23], [4.105, 6.42, 2.683], [1.797, 4.125, 7.26], [5.091, 8.635, 1.133], [1.982, 4.278, 4.338], [6.565, 5.635, 4.199], [5.586, 6.931, 3.662], [7.846, 6.299, 0.145], [1.146, 9.034, 3.128], [6.891, 4.893, 9.24], [7.867, 3.554, 0.387], [4.001, 6.58, 4.4]], "H": [[3.789, 9.091, 8.075], [5.371, 8.686, 9.326], [5.49, 5.718, 6.551], [4.219, 3.02, 7.353], [5.011, 7.695, 6.38], [6.065, 0.753, 6.273], [4.635, 5.4, 8.681], [7.094, 8.063, 9.217], [6.248, 4.793, 8.28], [7.335, 7.778, 7.213], [6.456, 2.985, 7.171]], "O": [[0.536, 3.317, 7.292], [0.494, 6.248, 2.005], [2.15, 7.955, 5.694], [2.592, 7.404, 0.616], [3.709, 5.082, 2.276]], "Si": [[8.29, 1.715, 9.186], [7.785, 1.891, 3.197], [5.057, 2.702, 1.393], [3.155, 3.137, 5.89], [8.73, 0.199, 5.795]]}}, "structure_relaxed_by_dft": {"cubic_cell_side_angstrom": 9.345, "positions_angstrom": {"B": [[2.424, 1.911, 8.695], [2.774, 0.165, 8.436], [8.992, 0.207, 2.6], [1.076, 5.557, 4.695], [6.382, 8.489, 4.417], [7.856, 4.585, 3.919], [4.791, 3.32, 4.546], [8.984, 4.913, 5.212], [1.032, 0.777, 4.614], [7.062, 3.719, 6.459], [2.391, 2.851, 3.051], [6.535, 4.136, 1.384], [3.207, 3.355, 7.995], [8.351, 6.627, 1.772], [5.158, 0.95, 2.208], [3.194, 8.08, 4.691], [8.264, 7.23, 6.632], [3.602, 5.03, 4.88], [3.528, 4.189, 3.441], [2.419, 1.218, 5.672], [9.126, 1.961, 4.799], [1.157, 2.092, 0.568], [5.399, 7.131, 1.783], [4.835, 1.517, 4.072], [7.872, 8.283, 2.179], [7.257, 5.24, 2.564], [6.276, 8.454, 2.639], [8.017, 3.59, 2.244], [3.69, 0.419, 4.809], [9.029, 8.054, 3.566], [2.17, 5.754, 7.576], [8.968, 4.851, 9.326], [1.719, 3.468, 1.587], [2.87, 4.767, 1.078], [6.267, 0.696, 3.578], [0.747, 2.095, 8.101], [2.758, 7.29, 3.244], [8.406, 0.178, 1.031], [3.462, 3.33, 0.314], [5.497, 0.414, 5.181], [0.657, 7.05, 7.42], [2.33, 5.094, 5.937], [8.656, 6.082, 7.995], [3.62, 7.767, 1.646], [0.114, 8.814, 9.21], [1.001, 5.24, 1.082], [3.565, 4.937, 8.782], [8.781, 3.825, 6.473], [2.76, 9.02, 3.268], [9.34, 0.598, 7.668], [1.777, 0.945, 7.297], [7.986, 5.329, 6.63], [2.335, 6.055, 0.034], [2.477, 0.765, 0.684], [6.375, 5.303, 5.922], [3.651, 0.224, 1.751], [1.431, 9.166, 5.992], [6.326, 3.922, 4.879], [0.835, 0.379, 1.29], [1.577, 6.64, 6.054], [3.466, 1.179, 3.126], [1.814, 8.598, 0.192], [6.499, 5.908, 1.194], [0.084, 3.75, 1.205], [1.477, 2.416, 4.539], [8.204, 7.916, 0.522], [8.05, 3.283, 5.025], [0.841, 5.624, 8.513], [1.201, 8.619, 7.954], [7.957, 7.94, 4.922], [4.85, 8.039, 5.248], [1.1, 6.862, 3.299], [4.152, 2.733, 3.068], [7.799, 6.21, 5.232], [4.113, 6.452, 2.669], [1.841, 4.094, 7.239], [5.094, 8.717, 1.241], [1.968, 4.158, 4.277], [6.535, 5.617, 4.206], [5.582, 6.937, 3.637], [7.756, 6.429, 0.05], [1.1, 9.008, 3.205], [6.955, 4.894, 9.227], [7.916, 3.582, 0.407], [4.009, 6.639, 4.366]], "H": [[3.826, 9.076, 8.097], [5.495, 8.94, 0.14], [5.444, 5.75, 6.499], [4.246, 3.017, 7.386], [4.928, 7.714, 6.394], [5.903, 0.824, 6.231], [4.648, 5.408, 8.711], [7.135, 7.672, 9.184], [6.355, 4.735, 8.243], [7.399, 7.792, 7.254], [6.468, 3.005, 7.207]], "O": [[0.545, 3.314, 7.279], [0.477, 6.257, 2.022], [2.139, 7.938, 5.681], [2.61, 7.401, 0.586], [3.693, 5.109, 2.267]], "Si": [[8.361, 1.732, 9.227], [7.877, 1.831, 3.219], [5.096, 2.779, 1.33], [3.187, 3.097, 5.916], [8.73, 0.196, 5.791]]}}, "run_times": ["melt and quenches on learned NEPs in LAMMPS, and an anneal on PET-MAD-S 1.6, 6 runs (106 to 108 atoms): 3,624 to 3,923 s each on 4 vCPUs (Intel Xeon).", "r²SCAN+rVV10 relaxation in VASP, 6 runs (106 to 108 atoms): 514 to 1,170 s each on 16 vCPUs (AMD EPYC).", "r²SCAN response to a field in VASP, 3 runs (106 to 108 atoms): 704 to 1,483 s each on 16 vCPUs (AMD EPYC).", "a step, with no result: 3,328 s on 16 vCPUs (AMD EPYC).", "r²SCAN+rVV10 force constants in VASP, 2 runs (106 atoms): 387 to 483 s each on 16 vCPUs (AMD EPYC).", "r²SCAN+rVV10 elastic constants in VASP, 6 runs (106 to 108 atoms): 645 to 1,494 s each on 16 vCPUs (AMD EPYC, Intel Xeon).", "HSE06 levels in VASP, 4 runs (106 to 108 atoms): 48 to 61 s each on 16 vCPUs (AMD EPYC, Intel Xeon).", "r²SCAN optical spectrum in VASP, 4 runs (106 to 108 atoms): 195 to 257 s each on 16 vCPUs (AMD EPYC).", "r²SCAN+rVV10 force constants in VASP, with no result: 340 s on 16 vCPUs (Intel Xeon).", "r²SCAN response to a field in VASP, with no result: 2,775 s on 16 vCPUs (AMD EPYC)."]}